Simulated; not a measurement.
{"formula": "KBa2TcO6", "space_group": "P2_1/c", "property": "relaxed structure and formation energy", "method": {"name": "r²SCAN", "program": "dft", "known_error": "On oxides and halides in our tests, it missed measured formation enthalpies by 0.07 eV per atom and volumes by 1% on average. Its competing phases and elements may have used any of our builds. Put on one zero, their energies agreed within 0.13 meV per atom in nine of ten, but about one magnetic run in fifty ended in another state."}, "notes": ["A learned potential took the relaxation's first steps, and DFT finished it. No distortion of lower symmetry was looked for, except any that an order of spins or orbitals brings, so the crystal may be unstable against one.", "The hull is built from a list of measured and predicted phases of these elements, in the same method. Most of those were relaxed by a learned potential and then loosely by DFT, which in a few left the potential's cell as it was.", "In our tests the cohesive energies of 22 transition metals missed by 0.4 eV per atom on average, and a compound carries its elements' errors in proportion.", "The density takes Tc's mass number as 98.", "A label such as O1 counts that element's sites, in the structure's order.", "The formation energy is relative to bcc K, bcc Ba, hcp Tc and O₂ molecules.", "Our list of phases has no other structure of this formula, so none was compared.", "Technetium has no stable isotope, so this crystal is radioactive.", "The gap in r²SCAN is typically 20 to 30% too narrow, by our tests."], "values": {"formation_energy_eV_per_atom": -2.278, "energy_above_hull_meV_per_atom": 4, "cohesive_energy_eV_per_atom": 5.1, "band_gap_eV": 1.68, "gap_is_direct": false, "least_direct_gap_eV": 1.76, "density_g_per_cm3": 5.21, "volume_Å3_per_atom": 16.18, "magnetic_order": "none", "dimensions_of_bonding": 3, "is_polar": false, "nearest_neighbours_Å": {"Tc–O": 1.88, "K–O": 2.56, "Ba–O": 2.64}, "neighbours": {"K": "6 O (2 at 2.56, 2 at 2.58 and 2 at 2.62 Å) [KO₆ octahedron, angles 86 to 94°]", "Ba": "8 O at 2.64 to 3.09 Å [1 more O at 3.50 Å]", "Tc": "6 O at 1.88 Å [TcO₆ octahedron]", "O1": "1 Tc at 1.88 Å, 1 K at 2.58 Å and 3 Ba (1 at 2.66 and 2 at 2.97 Å)", "O2": "1 Tc at 1.88 Å, 1 K at 2.62 Å and 3 Ba (1 at 2.71, 1 at 2.87 and 1 at 3.09 Å)", "O3": "1 Tc at 1.88 Å, 1 K at 2.56 Å and 2 Ba at 2.64 and 2.68 Å"}, "shortest_distances_of_other_pairs_Å": {"K–Ba": 3.53, "Ba–Tc": 3.56}, "lowest_mixture_of_other_formulas": [{"formula": "Ba11Tc4O24", "space_group": "I4_1/a", "share_of_atoms": 0.65, "formation_energy_eV_per_atom": -2.513, "structure_is_by_analogy": true}, {"formula": "K3TcO5", "space_group": "P3_121", "share_of_atoms": 0.3, "formation_energy_eV_per_atom": -1.812, "structure_is_by_analogy": true}, {"formula": "BaO2", "space_group": "I4/mmm", "share_of_atoms": 0.05, "formation_energy_eV_per_atom": -2.087, "structure_is_from": "the Materials Project"}], "energy_above_that_mixture_meV_per_atom": 4}, "structure": {"cell": {"a": 6.008, "b": 6.268, "c": 10.486, "beta": 124.96}, "sites": [["K", "2a", 0, 0, 0], ["Ba", "4e", 0.2361, 0.0505, 0.747], ["Tc", "2d", 0.5, 0, 0.5], ["O", "4e", 0.2078, 0.1652, 0.4636], ["O", "4e", 0.287, 0.748, 0.9467], ["O", "4e", 0.3757, 0.036, 0.2914]], "relaxed_in": "r²SCAN", "before_relaxation": {"source": "a guess, made by putting other elements into another crystal's structure, and relaxing or resizing it with learned potentials", "space_group": "P2_1/c", "cell": {"a": 6.004, "b": 6.284, "c": 10.473, "beta": 124.9}, "sites": [["K", "2a", 0, 0, 0], ["Ba", "4e", 0.2346, 0.0492, 0.7469], ["Tc", "2d", 0.5, 0, 0.5], ["O", "4e", 0.2102, 0.1674, 0.4635], ["O", "4e", 0.2828, 0.745, 0.9439], ["O", "4e", 0.3786, 0.0388, 0.292]]}}, "notes_on_the_results": {"notes": ["Through its 8 O, Ba shares a face with 1 Tc, edges with 4 Ba and 2 Tc, and corners with 6 Ba and 1 Tc. Through its 6 O, Tc shares faces with 2 Ba, edges with 4 Ba, and corners with 2 Ba. That count leaves out K.", "The relaxed crystal is itself among the listed phases, one built by analogy with a form of KBa₂ReO₆.", "No moments survive from a start with parallel spins.", "The band gap is indirect, from a point near k = (0.05, 0.46, 0.29) to Γ. The least direct gap lies at Γ. Here k is in the reciprocal axes of the conventional cell."]}, "run_times": {"relaxation_and_ground_state": ["The learned potential PET-MAD, first guess at the structure, which DFT may not use (20 atoms): 14 s on 4 vCPUs (AMD EPYC).", "r²SCAN single point (20 atoms, 36 k-points, spin-polarised): 22 s on 4 vCPUs (AMD EPYC).", "r²SCAN single point (20 atoms, 120 k-points): 7 s on 16 vCPUs (AMD EPYC).", "r²SCAN relaxation (20 atoms, 36 k-points, 5 steps): 4 s on 16 vCPUs (AMD EPYC).", "r²SCAN single point with band energies (20 atoms, 36 k-points, bands at 92 k-points): 9 s on 16 vCPUs (AMD EPYC).", "r²SCAN single point with band energies, 2 runs (20 atoms, 36 k-points): 17 s (bands at 21 k-points) and 22 s (bands at 15 k-points) on 4 vCPUs.", "Together these used 10 vCPU-minutes."]}}